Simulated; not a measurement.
{"formula": "MgSnP", "space_group": "C2/m", "property": "orbital make-up of the electronic states", "method": {"name": "r²SCAN+rVV10, with Löwdin's projections of the states", "program": "our DFT code", "known_error": "In our tests on 61 crystals, our DFT code and VASP agreed within 0.05 eV on a centre and 1 point on a share nine times in ten, but another choice of orbitals often changes a share by 10 to 60% of itself, and typically moves a centre by 0.1 eV, or by 0.3 for an early metal's d and 0.7 for a metal's p."}, "notes": ["Our DFT code projects the states on free atoms' orbitals, made orthogonal by Löwdin's method, and our own script averages over energy, so counts and shares are approximate.", "A shell's centre is the mean energy of the middle 80% of its filled states, over all its element's atoms, and its marks are the means around their 10% and 90% points. Its count includes its share of the bonds, so a formally empty shell has one too.", "Energies are from the Fermi level, and states are counted down to −17 eV. A shell may have gaps between its marks, so its centre is a mean and needn't be a level. Weight in a distant band can pull a mark far out, and the centre too.", "Densities of states are of both spins, and are converged to about 5%, except beside narrow peaks and in dips. Those at the Fermi level are averaged over about 0.1 eV, so beside a steep edge they take in its tail.", "The rest of the states lies in shells that aren't named, such as most elements' outer s, or in no orbital, as between the atoms. Most metals' empty p shells aren't projected on, so their neighbours' counts and shares take in part of that weight.", "These states are calculated without spin–orbit coupling, which would split Sn 5p."], "caution": "The crystal's structure or ground state is in some doubt; see the notes after the results.", "structure": {"cell": {"a": 7.697, "b": 4.456, "c": 9.462, "beta": 105.35}, "sites": [["Mg", "4i", 0.1385, 0, 0.375], ["Sn", "4i", 0.3143, 0, 0.9431], ["P", "4i", 0.2083, 0, 0.6686]], "relaxed_in": "r²SCAN+rVV10", "starting_structure": "a calculated one from the Alexandria database"}, "values": {"filled_shells": {"Sn 5s": {"electrons_per_atom": 1.3, "centre_eV": -8.46, "lower_mark_eV": -11.5, "upper_mark_eV": -4.5}, "Sn 5p": {"electrons_per_atom": 2.6, "centre_eV": null, "lower_mark_eV": null, "upper_mark_eV": -1.3}, "P 3p": {"electrons_per_atom": 4.6, "centre_eV": -2.99, "lower_mark_eV": -5.1, "upper_mark_eV": -1.6}}, "states_at_the_fermi_level_per_eV_per_atom": 0.002, "mean_states_per_eV_per_atom_in_ranges_from_the_fermi_level": {"−1.5 to 0 eV": 0.17, "−0.3 to 0 eV": 0.031, "0 to 0.3 eV": 0.001, "0 to 1.5 eV": 0.25}, "shares_at_the_fermi_level_percent": {"Sn 5p": 61, "P 3p": 32, "Sn 5s": 2, "the rest": 5}, "states_at_the_fermi_level_per_eV_per_atom_of_its_element": {"Sn 5s": 0.0, "Sn 5p": 0.004, "P 3p": 0.002}}, "ground_state": {"method": "r²SCAN+rVV10", "program": "our DFT code", "energy_above_hull_meV_per_atom": 96, "magnetic_order": "none"}, "notes_on_the_results": {"notes": ["Part of Sn 5p lies far down, among the s bands, which pull its lower mark down to −9.4 eV, and can pull its centre too, which comes out at −3.99 eV, so neither is given as a value.", "Within 1.5 eV of the Fermi level the density of states, per eV and atom and averaged over about 0.1 eV, is highest (0.58) at +1.40 eV. Unaveraged, it is under 0.002, as in a gap or a very light band, from about −0.02 to +0.23 eV.", "The remaining notes are on the crystal's structure and ground state.", "The ground state's bands, in r²SCAN+rVV10, touch or overlap only slightly, and that functional can close a real gap."]}, "run_times": {"this_property": ["Our DFT code, r²SCAN+rVV10 single point with density of states (6 atoms, 256 k-points, 2,312-point k-mesh for the density of states): 22 s on 16 vCPUs (AMD EPYC)."]}}